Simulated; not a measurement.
{"step": "Mo(Cp)* + O* → Mo* + cyclo[CH(O)CHCHCHCH]*", "abbreviations": {"Cp": "cyclopentadienyl, C5H5"}, "face": "Mo(111)", "about": "Part of a network of reactions for the thermal atomic layer deposition of Mo on itself. The slab was cut from the crystal at rev-vdW-DF2's lattice (a = 3.149 Å), and is 9.7 Å thick, with its lowest 50% of atoms held. In rev-vdW-DF2 its surface energy is 8% above that of the lowest face that was tried, (110). In rev-vdW-DF2's tests of this slab with Cl, CO and an adatom, a finer k-mesh than the energies' moved an energy of adsorption by up to 0.03 eV (1.5%), a wider cell (where the site was the same) by 0.010 eV (0.6%), and more held layers by 0.06 eV (3.7%), where the percentages are of those energies' mean size.", "method": "Plane-wave PAW DFT in our DFT code. rev-vdW-DF2 made the structures and vibrations, from starts that learned potentials proposed, and r²SCAN+rVV10, optB88-vdW and RPBE are single points on those structures. optB88-vdW is close kin to rev-vdW-DF2, so their agreement shows little, and RPBE has no dispersion, so it binds large fragments too weakly. A star marks what is adsorbed. Each fragment is alone in its cell on a clean face, where a film that grows is crowded and rough. Energies are electronic, with no zero-point energy unless they say so. The slab is Mo84, with its lowest 42 atoms held, in a cell of 1.20 nm² by 27.5 Å, with a dipole correction. Its k-mesh is 2×2 shifted for structures and 3×3 shifted for energies, which are extrapolated from a Gaussian smearing of 0.2 eV. Each energy had a search for lower electronic states. rev-vdW-DF2's also tested for a magnet, and the other methods have spin only where it found one. Wavenumbers are with the slab held still, so by the reduced mass the stretch of a bond to one of its atoms is too low, by up to about half where that atom is much the lighter. Reactants and products are each at their lowest found, and apart, from runs that aren't among those timed here. Atoms count as bonded within 1.22 times the sum of their covalent radii plus 0.1 Å, and hollows of different stacking aren't told apart.", "search": "The learned potential PET-MAD began 64 scans, and refined the lowest. Another learned potential climbed from 32 copies of the lowest tops. DFT tried 3 of the lowest paths, and a lower one may exist. Moves between sites and conformers are taken to be faster than the step. One calculator jumped between all these structures, which is the likely cause of any warning on its trajectory's energy.", "known_errors": ["Against 15 barriers of small molecules on Ru, Rh, Ir and NiAl, derived from measurements (three are those of functionals that match molecular beams, one of them RPBE), the mean absolute error was 0.41 eV (46% of the mean size) in rev-vdW-DF2, 0.50 (55%) in r²SCAN+rVV10, 0.35 (39%) in optB88-vdW and 0.16 (18%) in RPBE. On average rev-vdW-DF2 put the 7 from the gas 0.56 eV (77%) too low, the 5 splittings on the surface 0.29 eV (31%) too low and the 3 recombinations 0.28 eV (22%) too high. In rev-vdW-DF2, 29 differences between them of over 0.2 eV (0.87 on average) were 58% off, and 86% had the right sign. So rev-vdW-DF2 missed our pass mark (0.2 eV and 25%, with differences under 50% off and 85% right in sign). RPBE met it. Trends between faces are barely tested. No measured case had a halogen, a precursor or a large ligand, or was on Mo or a silicide.", "In all 26 whole reactions that were checked against tabulated enthalpies (of metal halides, carbonyls and RuO₄), all four methods put the way from the gaseous precursor to the film too far uphill, by a mean 1.6 to 1.9 eV a molecule (47% to 57% of the mean size). Their spread doesn't show this error, and how it's shared among the steps is unknown.", "A random 162 steps were searched again on PET-MAD alone, about three times as hard and from another seed. In rev-vdW-DF2 its top was over 0.1 eV lower (about 14% of a typical barrier) in 24, and that much higher in 11. Only 10 of the lower ones were converged saddles that lead to the products, and those were at most 0.5 eV lower.", "As a test of the program alone, VASP made r²SCAN+rVV10 single points on the same structures for 1099 steps of smaller fragments without spin. Its barriers differed from our DFT code's by a mean 0.004 eV (0.6% of their mean size), and by at most 0.03."], "outcome": "On the lowest proposed path DFT couldn't converge this step's saddle, so the barrier is only an estimate, which may be too high or too low. The top is no stationary point: DFT relaxed it with its reacting coordinates held where PET-MAD's path was highest, and with springs on any other bond within the adsorbate that was about to part. Its distances from the slab were held too, as a first relaxation slid away from that point or was otherwise unsound. ", "reaction_energy_eV": {"rev-vdW-DF2": 1.9, "r²SCAN+rVV10": 2.05, "optB88-vdW": 1.92, "RPBE": 2.09, "range": "0.19 eV, 10% of their mean size (0.15 eV without RPBE)", "signs": "agree"}, "in_rev-vdW-DF2": {"apart": {"Mo(Cp)*": "Mo to 7 Mo", "O*": "O to 4 Mo", "Mo*": "Mo to 7 Mo", "cyclo[CH(O)CHCHCHCH]*": "O to 1 Mo; C to 1 Mo (×2); C to 2 Mo (×2)"}, "at_the_top": {"bonds_to_the_slab_Å": {"Mo1–Mo(s)": [2.41, 2.48, 2.65, 2.83, 2.86, 3.05, 3.12], "C6–Mo(s)": [2.3], "C8–Mo(s)": [2.26, 2.46], "O12–Mo(s)": [2.01, 2.06]}, "own_bonds_Å": {"C2–C4": 1.39, "C4–C6": 1.42, "C6–C8": 1.47, "C2–C10": 1.45, "C8–C10": 1.5}, "bader_charge_e": -1.52, "bader_charges_e": {"Mo1": -0.15, "C2": -0.05, "C4": -0.06, "C6": -0.2, "C8": -0.35, "C10": 0.14, "O12": -0.98}, "work_function_eV": {"clean": 4.27, "with_it": 3.97}, "d_band_centre_of_the_bonded_atoms_when_clean_eV": -0.17, "largest_move_of_a_slab_atom_Å": 0.32}}, "run_times": ["a search for a fragment's poses with the learned potential PET-MAD (95 atoms): 433 s on 16 vCPUs (Intel Xeon).", "a search for a step's saddles with the learned potential PET-MAD (96 atoms): 4,893 s on 16 vCPUs (Intel Xeon).", "rev-vdW-DF2 search for a saddle and its ends in our DFT code, with the learned potential PET-MAD choosing the steps (96 atoms): 7,582 s on 16 vCPUs (Intel Xeon).", "rev-vdW-DF2 relaxation of a slab in our DFT code (84 atoms): 71 s on 16 vCPUs (Intel Xeon).", "rev-vdW-DF2 single point on a slab in our DFT code, with a search for lower electronic states, 3 runs (84 to 96 atoms): 73 to 984 s each on 16 vCPUs (AMD EPYC, Intel Xeon).", "r²SCAN+rVV10 single point on a slab in our DFT code, with a search for lower electronic states, 2 runs (84 to 96 atoms): 220 to 280 s each on 16 vCPUs (AMD EPYC).", "optB88-vdW single point on a slab in our DFT code, with a search for lower electronic states, 2 runs (84 to 96 atoms): 70 to 312 s each on 16 vCPUs (AMD EPYC, Intel Xeon).", "RPBE single point on a slab in our DFT code, with a search for lower electronic states, 2 runs (84 to 96 atoms): 80 to 241 s each on 16 vCPUs (AMD EPYC, Intel Xeon).", "searches for saddles and their ends with a learned potential, and not DFT (96 atoms): 26 s on one shared H100.", "rev-vdW-DF2 relaxation of a held top in our DFT code, with the learned potential PET-MAD choosing the steps (96 atoms): 585 s on 16 vCPUs (Intel Xeon).", "rev-vdW-DF2 force constants of an adsorbate by finite differences in our DFT code, 2 runs (96 atoms): 1,242 to 1,811 s each on 16 vCPUs (AMD EPYC, Intel Xeon)."]}